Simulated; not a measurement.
{"formula": "Ba2YTaO6", "space_group": "Fm-3m", "property": "relaxed structure and ground state", "method": {"name": "r²SCAN+D4", "program": "dft", "in_general": "The crystal is relaxed with density functional theory in a plane-wave PAW code, using r²SCAN+D4, with spin. That is r²SCAN, a meta-GGA functional, with the D4 correction for dispersion forces. DFT starts from a learned potential's guess (PET-MAD or PET-OMat) where that lies near the starting structure, and from the starting structure too where the guess goes far. A few collinear magnetic orders are tried wherever a moment survives, and the relaxation keeps the starting symmetry unless such an order lowers it. All this is at 0 K, for perfectly ordered crystals, without zero-point energy, spin–orbit coupling or a Hubbard U. D4 adds an attraction between pairs of atoms, whose strength goes by their elements, their numbers of neighbours and their estimated charges, and a term for triples. For many elements the pairs' strength can change abruptly with the number of neighbours, which put steps of up to 40 meV per atom in the energies of their measured crystals as we scaled the cells. Such steps turned up with Be, Na, Mg, K, Ca, Cr, Mn, Fe, Co, Ni, Rb, Sr, Tc, Ru, Pd, In, Sn, Cs, Ba, Eu, Re, Os, Tl and Pb, though seldom with some of them. Smaller ones, of up to about 7 meV per atom, also turned up with some of the other elements, most often Mo and W."}, "notes": ["The dispersion term of r²SCAN+D4 can change abruptly with an atom's number of neighbours. As we scaled measured crystals' cells, this put steps of up to 10 meV per atom in the energies of some with Ba. We didn't check this crystal or its elements' references for such a step. One could make its cell and energy wrong."], "values": {"volume_Å3_per_atom": 15.05, "density_g_per_cm3": 7.07, "formation_energy_eV_per_atom": -3.523, "band_gap_eV": 4.02, "least_direct_gap_eV": 4.02, "magnetic_order": "none"}, "structure": {"cell": {"a": 8.444}, "sites": [["Ba", "8c", 0.25, 0.25, 0.25], ["Y", "4a", 0, 0, 0], ["Ta", "4b", 0.5, 0.5, 0.5], ["O", "24e", 0.2642, 0, 0]], "relaxed_in": "r²SCAN+D4", "starting_structure": "a calculated one from the Materials Project", "before_relaxation": {"space_group": "Fm-3m", "cell": {"a": 8.545}, "sites": [["Ba", "8c", 0.25, 0.25, 0.25], ["Y", "4a", 0, 0, 0], ["Ta", "4b", 0.5, 0.5, 0.5], ["O", "24e", 0.2644, 0, 0]]}}, "notes_on_the_results": {"notes": ["Relaxed Ba₂YTaO₆: space group Fm-3m, 10 atoms in the primitive cell, 15.05 Å³ per atom, 7.07 g/cm³", "Neighbours: Ba has 12 O at 2.99 Å [BaO₁₂ cuboctahedron]. Y has 6 O at 2.23 Å [YO₆ octahedron]. Ta has 6 O at 1.99 Å [TaO₆ octahedron]. O has 1 Ta at 1.99 Å, 1 Y at 2.23 Å and 4 Ba at 2.99 Å. The shortest Ba–Y distance is 3.66 Å and Ba–Ta 3.66 Å.", "Formation energy: −3.523 eV per atom, from bcc Ba (space group Im-3m), hcp Y (space group P6_3/mmc, ferromagnetic in r²SCAN+D4, unlike the real metal; the moments lower it by about 40 meV per atom), bcc Ta (space group Im-3m) and O₂ molecules.", "Magnetism: no moments survive from a start with parallel spins.", "Band gap (r²SCAN+D4): 4.02 eV, direct, at Γ."]}, "run_times": {"this_calculation": ["The learned potential PET-MAD, first guess at the structure, which DFT may not use (10 atoms): 11 s on 4 vCPUs (Intel Xeon).", "r²SCAN+D4 single point, 2 runs (10 atoms): 5 s (7×7×7 k-mesh) and 7 s (4×4×4 k-mesh, spin-polarised) on 4 vCPUs (Intel Xeon).", "r²SCAN+D4 relaxation (10 atoms, 4×4×4 k-mesh, 5 steps): 8 s on 4 vCPUs (Intel Xeon).", "r²SCAN+D4 single point with band energies, 2 runs (10 atoms, 4×4×4 k-mesh): 4 s (bands at 2 k-points) and 6 s (bands at 32 k-points) on 4 vCPUs (Intel Xeon).", "Together these used 2.7 vCPU-minutes."]}}